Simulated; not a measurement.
{"formula": "SnO", "space_group": "P4/nmm", "property": "relaxed structure and ground state", "method": {"name": "vdW-DF3-opt2", "program": "VASP 6.6.1", "in_general": "The crystal is relaxed with density functional theory in VASP, a plane-wave PAW code, using vdW-DF3-opt2, a nonlocal van der Waals functional, with spin. DFT starts from a learned potential's guess (PET-MAD or PET-OMat) where that lies near the starting structure, and from the starting structure too where the guess goes far. A few collinear magnetic orders are tried wherever a moment survives, and the relaxation keeps the starting symmetry unless such an order lowers it. All this is at 0 K, for perfectly ordered crystals, without zero-point energy, spin–orbit coupling or a Hubbard U. VASP gives the energies, forces and stresses, and our own optimiser moves the atoms and the cell, with the stress corrected for the finite cutoff."}, "structure": {"origin_choice": 2, "cell": {"a": 3.837, "c": 4.846}, "sites": [["Sn", "2c", 0.25, 0.25, 0.2384], ["O", "2a", 0.75, 0.25, 0]], "relaxed_in": "vdW-DF3-opt2", "starting_structure": "a measured one from the Crystallography Open Database", "before_relaxation": {"space_group": "P4/nmm", "origin_choice": 2, "cell": {"a": 3.799, "c": 4.841}, "sites": [["Sn", "2c", 0.25, 0.25, 0.2369], ["O", "2a", 0.75, 0.25, 0]]}}, "values": {"volume_Å3_per_atom": 17.84, "density_g_per_cm3": 6.27, "formation_energy_eV_per_atom": -1.43, "band_gap_eV": 0.21, "least_direct_gap_eV": 2.06, "magnetic_order": "none"}, "measured": ["Measured at an unlisted temperature: a = 3.799 Å and c = 4.841 Å (Izumi, Journal of Solid State Chemistry, 1981; COD 1100021). The relaxed volume is 2.1% larger. In the measured cell, the relaxed fractional coordinates put every atom within 0.01 Å of its measured place."], "notes_on_the_results": {"notes": ["Relaxed SnO: space group P4/nmm, 4 atoms in the primitive cell, 17.84 Å³ per atom, 6.27 g/cm³", "Neighbours: Sn has 4 O at 2.24 Å [SnO₄, all to one side, with angles of 75 and 118°]. O has 4 Sn at 2.24 Å. The shortest Sn–Sn distance is 3.56 Å.", "The strongest bonds, judged by their lengths, form layers, and the shortest contact between those is Sn–Sn at 3.71 Å.", "Formation energy: −1.430 eV per atom, from white Sn (space group I4_1/amd; vdW-DF3-opt2 puts this form 13 meV per atom lower than grey Sn) and O₂ molecules.", "Magnetism: no moments survive from a start with parallel spins.", "Band gap (vdW-DF3-opt2): 0.21 eV, indirect, from a point near k = (0.06, 0.06, 0) to M. The least direct gap is 2.06 eV, at M. Here k is in the reciprocal axes of the conventional cell."]}, "run_times": {"this_calculation": ["VASP, vdW-DF3-opt2 single point (4 atoms, 64 k-points, spin-polarised, light settings): 21 s on 16 vCPUs (Intel Xeon).", "The learned potential PET-OMat, finite-difference Hessian to precondition DFT's relaxation, 3 runs (4 atoms): 7 to 12 s each on 4 vCPUs (AMD EPYC), summing to 29 s.", "VASP, vdW-DF3-opt2 relaxation, 3 runs (4 atoms): from 52 s (150 k-points, 3 steps) to 2.7 min (256 k-points, 3 steps) on 16 vCPUs, summing to 4.9 min.", "VASP, vdW-DF3-opt2 single point with band energies (4 atoms, 256 k-points, bands at 180 k-points): 41 s on 16 vCPUs (AMD EPYC).", "Together these used 96 vCPU-minutes."]}}